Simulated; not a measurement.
{"series": "A film of tetragonal (P4mm) PbTiO₃ (001), ending in PbO, at the polar bulk's lattice, between RuO₂-ended SrRuO₃(001) electrodes", "what_changes": "the film's thickness", "about": "These values are gathered from the members' own records, and the series may have further members that aren't given here. A pair of members is compared in the methods that have both. The methods disagree on it if two put it in opposite orders, each by more than any stated margin, and it's otherwise too close to tell if one is within that margin. Signs are counted likewise. A percentage is null where the mean size is within the margin. Agreement between methods doesn't show that they're right.", "quantities": [{"quantity": "the electron barrier at the top electrode, with the polarisation pointing towards it, with HSE06's band edges, in eV", "methods_and_checks": ["Each is a shorted, periodic stack at 0 K, relaxed in r²SCAN+rVV10 in VASP from one domain, with interfaces that the learned potential PET-MAD proposed. The other methods are single points on that structure. The electrodes are strained onto the film, by amounts and in cells that can differ between members. An alloy is one ordered arrangement. A stack with an electrode of pure Fe, Co or Ni has collinear spin, and any other has no spin, even if it's magnetic. A barrier is the distance from the Fermi level to the film's band edge, extrapolated to its outermost cations along the straight line of the electrostatic potential at its middle's atoms, whose slope is the field. In a polar (001) fluorite that line is fitted with a tail from each face, which falls to 31% a plane, so its field is the one that the middle would have without the faces' distortions. The values with HSE06's edges are r²SCAN+rVV10's, moved by HSE06's shift of the edge in the film's bulk, so for one bulk their changes are r²SCAN+rVV10's own. These ideal interfaces miss our marks against measured ones, which are rough, oxidised and full of defects. Our 52 barriers with HSE06's edges are a mean of 0.6 eV (28%) off, counting three that we couldn't calculate as wholly wrong, and their changes between electrodes 0.47 eV (94%), with 71% of signs right. In GaN the Fermi level always came out too near the valence band, by up to 1.2 eV. In our own tests, HSE06 in the whole stack differed from its edges alone by a mean of 0.15 eV, and by up to 0.7 (25%). An electrode twice as thick moved two stacks' barriers by up to 0.07 eV (3%), and Quantum ESPRESSO matched VASP's PBEsol barriers to a mean of 0.01 eV (under 1%). Faces of nearly the same energy can have very different barriers, and the search can miss a lower one. Between HfO₂, Hf₀.₅Zr₀.₅O₂ and ZrO₂ on one electrode, beyond the usual shift between those films, 30% of the barriers differed by over 0.25 eV (14% of their mean), and the worst by 2.5 eV, which can reverse the change on switching. So such a difference may come from the face that was found, and not from the film or electrode."], "members": [{"member": "9 cation planes", "note": "It has doubts on spin, a band edge that may pin a lower method and its thinness.", "HSE06's edges on r²SCAN+rVV10's line-up": 0.87}, {"member": "13 cation planes", "note": "It has doubts on spin and carriers that may spill into the film in r²SCAN+rVV10.", "HSE06's edges on r²SCAN+rVV10's line-up": 0.69}, {"member": "17 cation planes", "note": "It has doubts on the k-mesh, spin and carriers that may spill into the film in r²SCAN+rVV10.", "HSE06's edges on r²SCAN+rVV10's line-up": 0.57}, {"member": "21 cation planes", "note": "It has doubts on the k-mesh, spin and carriers that may spill into the film in r²SCAN+rVV10.", "HSE06's edges on r²SCAN+rVV10's line-up": 0.49}, {"member": "25 cation planes", "note": "It has doubts on the k-mesh, spin and carriers that may spill into the film in r²SCAN+rVV10.", "HSE06's edges on r²SCAN+rVV10's line-up": 0.49}]}, {"quantity": "the electron barrier at the top electrode, with the polarisation pointing towards it, in eV", "methods_and_checks": ["Each is a shorted, periodic stack at 0 K, relaxed in r²SCAN+rVV10 in VASP from one domain, with interfaces that the learned potential PET-MAD proposed. The other methods are single points on that structure. The electrodes are strained onto the film, by amounts and in cells that can differ between members. An alloy is one ordered arrangement. A stack with an electrode of pure Fe, Co or Ni has collinear spin, and any other has no spin, even if it's magnetic. A barrier is the distance from the Fermi level to the film's band edge, extrapolated to its outermost cations along the straight line of the electrostatic potential at its middle's atoms, whose slope is the field. In a polar (001) fluorite that line is fitted with a tail from each face, which falls to 31% a plane, so its field is the one that the middle would have without the faces' distortions. These ideal interfaces miss our marks against measured ones, which are rough, oxidised and full of defects. Our 52 barriers with HSE06's edges are a mean of 0.6 eV (28%) off, counting three that we couldn't calculate as wholly wrong, and their changes between electrodes 0.47 eV (94%), with 71% of signs right. In GaN the Fermi level always came out too near the valence band, by up to 1.2 eV. In our own tests, HSE06 in the whole stack differed from its edges alone by a mean of 0.15 eV, and by up to 0.7 (25%). An electrode twice as thick moved two stacks' barriers by up to 0.07 eV (3%), and Quantum ESPRESSO matched VASP's PBEsol barriers to a mean of 0.01 eV (under 1%). Faces of nearly the same energy can have very different barriers, and the search can miss a lower one. Between HfO₂, Hf₀.₅Zr₀.₅O₂ and ZrO₂ on one electrode, beyond the usual shift between those films, 30% of the barriers differed by over 0.25 eV (14% of their mean), and the worst by 2.5 eV, which can reverse the change on switching. So such a difference may come from the face that was found, and not from the film or electrode."], "members": [{"member": "9 cation planes", "note": "It has doubts on spin, a band edge that may pin a lower method and its thinness.", "r²SCAN+rVV10": 0.35, "PBEsol": 0.12, "LDA": 0.07, "RPBE": 0.17, "TASK": 0.48}, {"member": "13 cation planes", "note": "It has doubts on spin and carriers that may spill into the film in r²SCAN+rVV10.", "r²SCAN+rVV10": 0.17, "PBEsol": -0.04, "LDA": -0.08, "RPBE": 0.01, "TASK": 0.28}, {"member": "17 cation planes", "note": "It has doubts on the k-mesh, spin and carriers that may spill into the film in r²SCAN+rVV10.", "r²SCAN+rVV10": 0.04, "PBEsol": -0.14, "LDA": -0.17, "RPBE": -0.1, "TASK": 0.14}, {"member": "21 cation planes", "note": "It has doubts on the k-mesh, spin and carriers that may spill into the film in r²SCAN+rVV10.", "r²SCAN+rVV10": -0.03, "PBEsol": -0.17, "LDA": -0.19, "RPBE": -0.15, "TASK": 0.05}, {"member": "25 cation planes", "note": "It has doubts on the k-mesh, spin and carriers that may spill into the film in r²SCAN+rVV10.", "r²SCAN+rVV10": -0.03, "PBEsol": -0.15, "LDA": -0.16, "RPBE": -0.13, "TASK": 0.05}], "agreement": {"margin": 0.05, "all methods": {"on_each_member's_sign": {"agree": 1, "disagree": 2, "too_close_to_tell": 2}, "on_each_pair's_order": {"agree": 7, "disagree": 0, "too_close_to_tell": 3}}, "PBEsol against r²SCAN+rVV10": {"on_each_member's_sign": {"agree": 1, "disagree": 0, "too_close_to_tell": 4}, "on_each_pair's_order": {"agree": 7, "disagree": 0, "too_close_to_tell": 3}, "mean_difference": -0.176, "mean_absolute_difference_as_percent_of_the_mean_size": 141.9, "mean_absolute_difference_in_changes_between_members_as_percent_of_their_mean_size": 30.2}, "LDA against r²SCAN+rVV10": {"on_each_member's_sign": {"agree": 1, "disagree": 1, "too_close_to_tell": 3}, "on_each_pair's_order": {"agree": 7, "disagree": 0, "too_close_to_tell": 3}, "mean_difference": -0.206, "mean_absolute_difference_as_percent_of_the_mean_size": 166.1, "mean_absolute_difference_in_changes_between_members_as_percent_of_their_mean_size": 40.6}, "RPBE against r²SCAN+rVV10": {"on_each_member's_sign": {"agree": 1, "disagree": 0, "too_close_to_tell": 4}, "on_each_pair's_order": {"agree": 7, "disagree": 0, "too_close_to_tell": 3}, "mean_difference": -0.14, "mean_absolute_difference_as_percent_of_the_mean_size": 112.9, "mean_absolute_difference_in_changes_between_members_as_percent_of_their_mean_size": 20.8}, "TASK against r²SCAN+rVV10": {"on_each_member's_sign": {"agree": 2, "disagree": 0, "too_close_to_tell": 3}, "on_each_pair's_order": {"agree": 9, "disagree": 0, "too_close_to_tell": 1}, "mean_difference": 0.1, "mean_absolute_difference_as_percent_of_the_mean_size": 80.6, "mean_absolute_difference_in_changes_between_members_as_percent_of_their_mean_size": 13.5}}}, {"quantity": "the electron barrier at the top electrode, with the polarisation pointing away from it, with HSE06's band edges, in eV", "methods_and_checks": ["Each is a shorted, periodic stack at 0 K, relaxed in r²SCAN+rVV10 in VASP from one domain, with interfaces that the learned potential PET-MAD proposed. The other methods are single points on that structure. The electrodes are strained onto the film, by amounts and in cells that can differ between members. An alloy is one ordered arrangement. A stack with an electrode of pure Fe, Co or Ni has collinear spin, and any other has no spin, even if it's magnetic. A barrier is the distance from the Fermi level to the film's band edge, extrapolated to its outermost cations along the straight line of the electrostatic potential at its middle's atoms, whose slope is the field. In a polar (001) fluorite that line is fitted with a tail from each face, which falls to 31% a plane, so its field is the one that the middle would have without the faces' distortions. The values with HSE06's edges are r²SCAN+rVV10's, moved by HSE06's shift of the edge in the film's bulk, so for one bulk their changes are r²SCAN+rVV10's own. These ideal interfaces miss our marks against measured ones, which are rough, oxidised and full of defects. Our 52 barriers with HSE06's edges are a mean of 0.6 eV (28%) off, counting three that we couldn't calculate as wholly wrong, and their changes between electrodes 0.47 eV (94%), with 71% of signs right. In GaN the Fermi level always came out too near the valence band, by up to 1.2 eV. In our own tests, HSE06 in the whole stack differed from its edges alone by a mean of 0.15 eV, and by up to 0.7 (25%). An electrode twice as thick moved two stacks' barriers by up to 0.07 eV (3%), and Quantum ESPRESSO matched VASP's PBEsol barriers to a mean of 0.01 eV (under 1%). Faces of nearly the same energy can have very different barriers, and the search can miss a lower one. Between HfO₂, Hf₀.₅Zr₀.₅O₂ and ZrO₂ on one electrode, beyond the usual shift between those films, 30% of the barriers differed by over 0.25 eV (14% of their mean), and the worst by 2.5 eV, which can reverse the change on switching. So such a difference may come from the face that was found, and not from the film or electrode."], "members": [{"member": "9 cation planes", "note": "It has doubts on spin, a band edge that may pin a lower method and its thinness.", "HSE06's edges on r²SCAN+rVV10's line-up": 1.48}, {"member": "13 cation planes", "note": "It has doubts on spin and carriers that may spill into the film in r²SCAN+rVV10.", "HSE06's edges on r²SCAN+rVV10's line-up": 1.76}, {"member": "17 cation planes", "note": "It has doubts on the k-mesh, spin and carriers that may spill into the film in r²SCAN+rVV10.", "HSE06's edges on r²SCAN+rVV10's line-up": 1.89}, {"member": "21 cation planes", "note": "It has doubts on the k-mesh, spin and carriers that may spill into the film in r²SCAN+rVV10.", "HSE06's edges on r²SCAN+rVV10's line-up": 1.9}, {"member": "25 cation planes", "note": "It has doubts on the k-mesh, spin and carriers that may spill into the film in r²SCAN+rVV10.", "HSE06's edges on r²SCAN+rVV10's line-up": 1.89}]}, {"quantity": "the electron barrier at the top electrode, with the polarisation pointing away from it, in eV", "methods_and_checks": ["Each is a shorted, periodic stack at 0 K, relaxed in r²SCAN+rVV10 in VASP from one domain, with interfaces that the learned potential PET-MAD proposed. The other methods are single points on that structure. The electrodes are strained onto the film, by amounts and in cells that can differ between members. An alloy is one ordered arrangement. A stack with an electrode of pure Fe, Co or Ni has collinear spin, and any other has no spin, even if it's magnetic. A barrier is the distance from the Fermi level to the film's band edge, extrapolated to its outermost cations along the straight line of the electrostatic potential at its middle's atoms, whose slope is the field. In a polar (001) fluorite that line is fitted with a tail from each face, which falls to 31% a plane, so its field is the one that the middle would have without the faces' distortions. These ideal interfaces miss our marks against measured ones, which are rough, oxidised and full of defects. Our 52 barriers with HSE06's edges are a mean of 0.6 eV (28%) off, counting three that we couldn't calculate as wholly wrong, and their changes between electrodes 0.47 eV (94%), with 71% of signs right. In GaN the Fermi level always came out too near the valence band, by up to 1.2 eV. In our own tests, HSE06 in the whole stack differed from its edges alone by a mean of 0.15 eV, and by up to 0.7 (25%). An electrode twice as thick moved two stacks' barriers by up to 0.07 eV (3%), and Quantum ESPRESSO matched VASP's PBEsol barriers to a mean of 0.01 eV (under 1%). Faces of nearly the same energy can have very different barriers, and the search can miss a lower one. Between HfO₂, Hf₀.₅Zr₀.₅O₂ and ZrO₂ on one electrode, beyond the usual shift between those films, 30% of the barriers differed by over 0.25 eV (14% of their mean), and the worst by 2.5 eV, which can reverse the change on switching. So such a difference may come from the face that was found, and not from the film or electrode."], "members": [{"member": "9 cation planes", "note": "It has doubts on spin, a band edge that may pin a lower method and its thinness.", "r²SCAN+rVV10": 0.95, "PBEsol": 0.67, "LDA": 0.62, "RPBE": 0.74, "TASK": 1.15}, {"member": "13 cation planes", "note": "It has doubts on spin and carriers that may spill into the film in r²SCAN+rVV10.", "r²SCAN+rVV10": 1.23, "PBEsol": 0.92, "LDA": 0.87, "RPBE": 1.0, "TASK": 1.48}, {"member": "17 cation planes", "note": "It has doubts on the k-mesh, spin and carriers that may spill into the film in r²SCAN+rVV10.", "r²SCAN+rVV10": 1.37, "PBEsol": 1.04, "LDA": 0.99, "RPBE": 1.12, "TASK": 1.64}, {"member": "21 cation planes", "note": "It has doubts on the k-mesh, spin and carriers that may spill into the film in r²SCAN+rVV10.", "r²SCAN+rVV10": 1.38, "PBEsol": 1.05, "LDA": 1.0, "RPBE": 1.13, "TASK": 1.65}, {"member": "25 cation planes", "note": "It has doubts on the k-mesh, spin and carriers that may spill into the film in r²SCAN+rVV10.", "r²SCAN+rVV10": 1.37, "PBEsol": 1.05, "LDA": 1.0, "RPBE": 1.13, "TASK": 1.65}], "agreement": {"margin": 0.05, "all methods": {"on_each_member's_sign": {"agree": 5, "disagree": 0}, "on_each_pair's_order": {"agree": 7, "disagree": 0, "too_close_to_tell": 3}}, "PBEsol against r²SCAN+rVV10": {"on_each_member's_sign": {"agree": 5, "disagree": 0}, "on_each_pair's_order": {"agree": 7, "disagree": 0, "too_close_to_tell": 3}, "mean_difference": -0.314, "mean_absolute_difference_as_percent_of_the_mean_size": 24.9, "mean_absolute_difference_in_changes_between_members_as_percent_of_their_mean_size": 12.0}, "LDA against r²SCAN+rVV10": {"on_each_member's_sign": {"agree": 5, "disagree": 0}, "on_each_pair's_order": {"agree": 7, "disagree": 0, "too_close_to_tell": 3}, "mean_difference": -0.364, "mean_absolute_difference_as_percent_of_the_mean_size": 28.9, "mean_absolute_difference_in_changes_between_members_as_percent_of_their_mean_size": 12.0}, "RPBE against r²SCAN+rVV10": {"on_each_member's_sign": {"agree": 5, "disagree": 0}, "on_each_pair's_order": {"agree": 7, "disagree": 0, "too_close_to_tell": 3}, "mean_difference": -0.236, "mean_absolute_difference_as_percent_of_the_mean_size": 18.7, "mean_absolute_difference_in_changes_between_members_as_percent_of_their_mean_size": 10.0}, "TASK against r²SCAN+rVV10": {"on_each_member's_sign": {"agree": 5, "disagree": 0}, "on_each_pair's_order": {"agree": 7, "disagree": 0, "too_close_to_tell": 3}, "mean_difference": 0.254, "mean_absolute_difference_as_percent_of_the_mean_size": 20.2, "mean_absolute_difference_in_changes_between_members_as_percent_of_their_mean_size": 18.0}}}, {"quantity": "the upward polarisation in the film's middle, as a share of the bulk's at the same strain, after relaxing from the upward state", "methods_and_checks": ["Each is a shorted, periodic stack at 0 K, relaxed in r²SCAN+rVV10 in VASP from one domain, with interfaces that the learned potential PET-MAD proposed. The other methods are single points on that structure. The electrodes are strained onto the film, by amounts and in cells that can differ between members. An alloy is one ordered arrangement. A stack with an electrode of pure Fe, Co or Ni has collinear spin, and any other has no spin, even if it's magnetic. The barriers' changes on switching also miss our mark. Eight are a mean of 0.7 eV (130%) from measured ones, which is worse than guessing no change. SrRuO₃'s screening length on BaTiO₃ is 2.1 and 3.4 times two measured ones. An electrode twice as thick moved two stacks' changes by 0.05 eV (14 and 10%). Faces of nearly the same energy can have very different barriers, and the search can miss a lower one. Between HfO₂, Hf₀.₅Zr₀.₅O₂ and ZrO₂ on one electrode, beyond the usual shift between those films, 30% of the barriers differed by over 0.25 eV (14% of their mean), and the worst by 2.5 eV, which can reverse the change on switching. So such a difference may come from the face that was found, and not from the film or electrode."], "members": [{"member": "9 cation planes", "note": "It has doubts on spin, a band edge that may pin a lower method and its thinness.", "r²SCAN+rVV10": 0.33}, {"member": "13 cation planes", "note": "It has doubts on spin and carriers that may spill into the film in r²SCAN+rVV10.", "r²SCAN+rVV10": 0.64}, {"member": "17 cation planes", "note": "It has doubts on the k-mesh, spin and carriers that may spill into the film in r²SCAN+rVV10.", "r²SCAN+rVV10": 0.76}, {"member": "21 cation planes", "note": "It has doubts on the k-mesh, spin and carriers that may spill into the film in r²SCAN+rVV10.", "r²SCAN+rVV10": 0.82}, {"member": "25 cation planes", "note": "It has doubts on the k-mesh, spin and carriers that may spill into the film in r²SCAN+rVV10.", "r²SCAN+rVV10": 0.85}]}, {"quantity": "the top electrode's electron barrier with the polarisation pointing away from it, less that with it pointing towards it, in eV", "methods_and_checks": ["Each is a shorted, periodic stack at 0 K, relaxed in r²SCAN+rVV10 in VASP from one domain, with interfaces that the learned potential PET-MAD proposed. The other methods are single points on that structure. The electrodes are strained onto the film, by amounts and in cells that can differ between members. An alloy is one ordered arrangement. A stack with an electrode of pure Fe, Co or Ni has collinear spin, and any other has no spin, even if it's magnetic. A barrier is the distance from the Fermi level to the film's band edge, extrapolated to its outermost cations along the straight line of the electrostatic potential at its middle's atoms, whose slope is the field. In a polar (001) fluorite that line is fitted with a tail from each face, which falls to 31% a plane, so its field is the one that the middle would have without the faces' distortions. A cubic electrode on a perovskite starts from one registry in both polarities, and otherwise each polarity has its own lowest interfaces. A change in their bonding can outweigh the imperfect screening, and reverse the sign. The barriers' changes on switching also miss our mark. Eight are a mean of 0.7 eV (130%) from measured ones, which is worse than guessing no change. SrRuO₃'s screening length on BaTiO₃ is 2.1 and 3.4 times two measured ones. An electrode twice as thick moved two stacks' changes by 0.05 eV (14 and 10%). Faces of nearly the same energy can have very different barriers, and the search can miss a lower one. Between HfO₂, Hf₀.₅Zr₀.₅O₂ and ZrO₂ on one electrode, beyond the usual shift between those films, 30% of the barriers differed by over 0.25 eV (14% of their mean), and the worst by 2.5 eV, which can reverse the change on switching. So such a difference may come from the face that was found, and not from the film or electrode."], "members": [{"member": "9 cation planes", "note": "It has doubts on spin, a band edge that may pin a lower method and its thinness.", "r²SCAN+rVV10": 0.61, "PBEsol": 0.55, "LDA": 0.55, "RPBE": 0.57, "TASK": 0.67}, {"member": "13 cation planes", "note": "It has doubts on spin and carriers that may spill into the film in r²SCAN+rVV10.", "r²SCAN+rVV10": 1.06, "PBEsol": 0.96, "LDA": 0.95, "RPBE": 0.99, "TASK": 1.2}, {"member": "17 cation planes", "note": "It has doubts on the k-mesh, spin and carriers that may spill into the film in r²SCAN+rVV10.", "r²SCAN+rVV10": 1.32, "PBEsol": 1.18, "LDA": 1.16, "RPBE": 1.22, "TASK": 1.5}, {"member": "21 cation planes", "note": "It has doubts on the k-mesh, spin and carriers that may spill into the film in r²SCAN+rVV10.", "r²SCAN+rVV10": 1.41, "PBEsol": 1.23, "LDA": 1.19, "RPBE": 1.28, "TASK": 1.6}, {"member": "25 cation planes", "note": "It has doubts on the k-mesh, spin and carriers that may spill into the film in r²SCAN+rVV10.", "r²SCAN+rVV10": 1.4, "PBEsol": 1.2, "LDA": 1.16, "RPBE": 1.25, "TASK": 1.6}], "agreement": {"margin": 0.05, "all methods": {"on_each_member's_sign": {"agree": 5, "disagree": 0}, "on_each_pair's_order": {"agree": 7, "disagree": 0, "too_close_to_tell": 3}}, "PBEsol against r²SCAN+rVV10": {"on_each_member's_sign": {"agree": 5, "disagree": 0}, "on_each_pair's_order": {"agree": 7, "disagree": 0, "too_close_to_tell": 3}, "mean_difference": -0.136, "mean_absolute_difference_as_percent_of_the_mean_size": 11.7, "mean_absolute_difference_in_changes_between_members_as_percent_of_their_mean_size": 18.6}, "LDA against r²SCAN+rVV10": {"on_each_member's_sign": {"agree": 5, "disagree": 0}, "on_each_pair's_order": {"agree": 7, "disagree": 0, "too_close_to_tell": 3}, "mean_difference": -0.158, "mean_absolute_difference_as_percent_of_the_mean_size": 13.6, "mean_absolute_difference_in_changes_between_members_as_percent_of_their_mean_size": 24.2}, "RPBE against r²SCAN+rVV10": {"on_each_member's_sign": {"agree": 5, "disagree": 0}, "on_each_pair's_order": {"agree": 8, "disagree": 0, "too_close_to_tell": 2}, "mean_difference": -0.098, "mean_absolute_difference_as_percent_of_the_mean_size": 8.4, "mean_absolute_difference_in_changes_between_members_as_percent_of_their_mean_size": 14.4}, "TASK against r²SCAN+rVV10": {"on_each_member's_sign": {"agree": 5, "disagree": 0}, "on_each_pair's_order": {"agree": 9, "disagree": 0, "too_close_to_tell": 1}, "mean_difference": 0.154, "mean_absolute_difference_as_percent_of_the_mean_size": 13.3, "mean_absolute_difference_in_changes_between_members_as_percent_of_their_mean_size": 17.0}}}, {"quantity": "the top electrode's effective screening length, in Å", "methods_and_checks": ["Each is a shorted, periodic stack at 0 K, relaxed in r²SCAN+rVV10 in VASP from one domain, with interfaces that the learned potential PET-MAD proposed. The other methods are single points on that structure. The electrodes are strained onto the film, by amounts and in cells that can differ between members. An alloy is one ordered arrangement. A stack with an electrode of pure Fe, Co or Ni has collinear spin, and any other has no spin, even if it's magnetic. A barrier is the distance from the Fermi level to the film's band edge, extrapolated to its outermost cations along the straight line of the electrostatic potential at its middle's atoms, whose slope is the field. In a polar (001) fluorite that line is fitted with a tail from each face, which falls to 31% a plane, so its field is the one that the middle would have without the faces' distortions. The effective screening length is ε₀ times the barrier's change on switching, over the displacement field's. A cubic electrode on a perovskite starts from one registry in both polarities, and otherwise each polarity has its own lowest interfaces. A change in their bonding can outweigh the imperfect screening, and reverse the sign. The barriers' changes on switching also miss our mark. Eight are a mean of 0.7 eV (130%) from measured ones, which is worse than guessing no change. SrRuO₃'s screening length on BaTiO₃ is 2.1 and 3.4 times two measured ones. An electrode twice as thick moved two stacks' changes by 0.05 eV (14 and 10%). Faces of nearly the same energy can have very different barriers, and the search can miss a lower one. Between HfO₂, Hf₀.₅Zr₀.₅O₂ and ZrO₂ on one electrode, beyond the usual shift between those films, 30% of the barriers differed by over 0.25 eV (14% of their mean), and the worst by 2.5 eV, which can reverse the change on switching. So such a difference may come from the face that was found, and not from the film or electrode."], "members": [{"member": "9 cation planes", "note": "It has doubts on spin, a band edge that may pin a lower method and its thinness.", "r²SCAN+rVV10": 0.095}, {"member": "13 cation planes", "note": "It has doubts on spin and carriers that may spill into the film in r²SCAN+rVV10.", "r²SCAN+rVV10": 0.084}, {"member": "17 cation planes", "note": "It has doubts on the k-mesh, spin and carriers that may spill into the film in r²SCAN+rVV10.", "r²SCAN+rVV10": 0.086}, {"member": "21 cation planes", "note": "It has doubts on the k-mesh, spin and carriers that may spill into the film in r²SCAN+rVV10.", "r²SCAN+rVV10": 0.085}, {"member": "25 cation planes", "note": "It has doubts on the k-mesh, spin and carriers that may spill into the film in r²SCAN+rVV10.", "r²SCAN+rVV10": 0.082}]}, {"quantity": "the field along the polarisation, in MV/cm", "methods_and_checks": ["Each is a shorted, periodic stack at 0 K, relaxed in r²SCAN+rVV10 in VASP from one domain, with interfaces that the learned potential PET-MAD proposed. The other methods are single points on that structure. The electrodes are strained onto the film, by amounts and in cells that can differ between members. An alloy is one ordered arrangement. A stack with an electrode of pure Fe, Co or Ni has collinear spin, and any other has no spin, even if it's magnetic. A barrier is the distance from the Fermi level to the film's band edge, extrapolated to its outermost cations along the straight line of the electrostatic potential at its middle's atoms, whose slope is the field. In a polar (001) fluorite that line is fitted with a tail from each face, which falls to 31% a plane, so its field is the one that the middle would have without the faces' distortions. A cubic electrode on a perovskite starts from one registry in both polarities, and otherwise each polarity has its own lowest interfaces. A change in their bonding can outweigh the imperfect screening, and reverse the sign. The barriers' changes on switching also miss our mark. Eight are a mean of 0.7 eV (130%) from measured ones, which is worse than guessing no change. SrRuO₃'s screening length on BaTiO₃ is 2.1 and 3.4 times two measured ones. An electrode twice as thick moved two stacks' changes by 0.05 eV (14 and 10%). Faces of nearly the same energy can have very different barriers, and the search can miss a lower one. Between HfO₂, Hf₀.₅Zr₀.₅O₂ and ZrO₂ on one electrode, beyond the usual shift between those films, 30% of the barriers differed by over 0.25 eV (14% of their mean), and the worst by 2.5 eV, which can reverse the change on switching. So such a difference may come from the face that was found, and not from the film or electrode."], "members": [{"member": "9 cation planes", "note": "It has doubts on spin, a band edge that may pin a lower method and its thinness.", "r²SCAN+rVV10": -3.82, "PBEsol": -3.48, "LDA": -3.49, "RPBE": -3.59, "TASK": -4.24}, {"member": "13 cation planes", "note": "It has doubts on spin and carriers that may spill into the film in r²SCAN+rVV10.", "r²SCAN+rVV10": -4.4, "PBEsol": -3.96, "LDA": -3.94, "RPBE": -4.07, "TASK": -4.95}, {"member": "17 cation planes", "note": "It has doubts on the k-mesh, spin and carriers that may spill into the film in r²SCAN+rVV10.", "r²SCAN+rVV10": -4.06, "PBEsol": -3.61, "LDA": -3.56, "RPBE": -3.73, "TASK": -4.6}, {"member": "21 cation planes", "note": "It has doubts on the k-mesh, spin and carriers that may spill into the film in r²SCAN+rVV10.", "r²SCAN+rVV10": -3.44, "PBEsol": -2.99, "LDA": -2.9, "RPBE": -3.12, "TASK": -3.92}, {"member": "25 cation planes", "note": "It has doubts on the k-mesh, spin and carriers that may spill into the film in r²SCAN+rVV10.", "r²SCAN+rVV10": -2.84, "PBEsol": -2.43, "LDA": -2.36, "RPBE": -2.55, "TASK": -3.25}], "agreement": {"margin": 0.3, "all methods": {"on_each_member's_sign": {"agree": 5, "disagree": 0}, "on_each_pair's_order": {"agree": 9, "disagree": 0, "too_close_to_tell": 1}}, "PBEsol against r²SCAN+rVV10": {"on_each_member's_sign": {"agree": 5, "disagree": 0}, "on_each_pair's_order": {"agree": 9, "disagree": 0, "too_close_to_tell": 1}, "mean_difference": 0.418, "mean_absolute_difference_as_percent_of_the_mean_size": 11.3, "mean_absolute_difference_in_changes_between_members_as_percent_of_their_mean_size": 7.0}, "LDA against r²SCAN+rVV10": {"on_each_member's_sign": {"agree": 5, "disagree": 0}, "on_each_pair's_order": {"agree": 9, "disagree": 0, "too_close_to_tell": 1}, "mean_difference": 0.462, "mean_absolute_difference_as_percent_of_the_mean_size": 12.4, "mean_absolute_difference_in_changes_between_members_as_percent_of_their_mean_size": 12.3}, "RPBE against r²SCAN+rVV10": {"on_each_member's_sign": {"agree": 5, "disagree": 0}, "on_each_pair's_order": {"agree": 9, "disagree": 0, "too_close_to_tell": 1}, "mean_difference": 0.3, "mean_absolute_difference_as_percent_of_the_mean_size": 8.1, "mean_absolute_difference_in_changes_between_members_as_percent_of_their_mean_size": 6.4}, "TASK against r²SCAN+rVV10": {"on_each_member's_sign": {"agree": 5, "disagree": 0}, "on_each_pair's_order": {"agree": 9, "disagree": 0, "too_close_to_tell": 1}, "mean_difference": -0.48, "mean_absolute_difference_as_percent_of_the_mean_size": 12.9, "mean_absolute_difference_in_changes_between_members_as_percent_of_their_mean_size": 10.7}}}]}